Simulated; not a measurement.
{"material": "amorphous As₃₇Sb₈Se₅₅", "family": "chalcogenide glasses", "design": {"Ge": 0, "As": 37, "Sb": 8, "Si": 0, "Ga": 0, "chalcogens": {"Se": 100}}, "nominal_atomic_percent": {"As": 37, "Sb": 8, "Se": 55.0}, "method": "One small cell of this glass, which a learned potential quenched from the melt. r²SCAN-D3 in the DFT code relaxed the atoms without spin, in a cell whose volume the potential had set, and HSE06 was run on the result. A gap lies between a cell's highest filled and lowest empty levels at Γ. The gap without tail states leaves about four orbitals per hundred atoms out of each band. The formation energy is from the elements' crystals, with no correction. The quench is many orders of magnitude faster than any real melt's, and the glass has no hydrogen or pores, so a deposited film may be denser or lighter. This composition may crystallise or unmix when it is really melted. In tests r²SCAN-D3 lowered the potential's resting cells by 20 to 75 meV/atom, so the potential's structures are approximate. No glass with Sb and without Ge was compared with measurements. In such selenides this potential has given Sb four Se at 2.72 Å, where measured Ge–Ga–Sb–Se glasses have three at 2.58 Å, so this network may be its artefact.", "check_against_measurements": "None of these values has been checked against measurements.", "atoms_in_the_cell": {"As": 29, "Sb": 7, "Se": 44}, "shows_crystalline_order": false, "formation_energy_ev_per_atom": -0.045, "r2scan_gap_ev": 1.082, "r2scan_gap_without_tail_states_ev": 1.611, "hse06_gap_ev": 1.503, "hse06_gap_without_tail_states_ev": 2.075, "relaxation": {"converged": true, "steps": 15, "energy_change_ev": -1.973, "largest_force_left_ev_per_angstrom": 0.041}, "structure_from_the_learned_potential": {"cubic_cell_side_angstrom": 13.452, "positions_angstrom": {"As": [[3.316, 5.622, 8.813], [4.901, 5.621, 6.827], [1.929, 2.854, 13.339], [2.741, 11.316, 8.6], [8.012, 7.646, 4.881], [11.796, 2.928, 5.586], [0.62, 13.195, 5.33], [1.467, 4.059, 6.361], [11.47, 8.734, 3.552], [9.458, 3.738, 7.788], [0.657, 11.466, 7.134], [7.523, 13.374, 3.637], [8.966, 3.358, 0.015], [2.216, 2.172, 3.181], [11.246, 9.102, 13.403], [10.801, 12.23, 8.184], [1.482, 9.148, 11.35], [9.108, 13.321, 12.883], [2.16, 6.708, 11.653], [4.296, 0.876, 2.63], [2.586, 12.365, 12.882], [5.833, 8.073, 12.314], [3.945, 12.185, 3.908], [6.926, 4.807, 0.234], [10.544, 0.002, 1.512], [10.401, 0.125, 6.116], [0.5, 6.261, 0.049], [8.658, 7.183, 2.501], [4.264, 1.4, 11.299]], "Sb": [[1.56, 7.358, 3.519], [6.168, 10.44, 9.58], [11.158, 6.822, 6.928], [5.104, 8.614, 2.928], [9.79, 8.699, 10.064], [4.45, 2.011, 7.604], [10.905, 1.414, 11.045]], "Se": [[4.071, 6.537, 13.09], [9.999, 8.953, 5.548], [8.205, 12.603, 5.842], [11.881, 12.339, 4.657], [7.888, 6.75, 12.647], [7.448, 5.098, 2.595], [10.96, 10.571, 11.524], [12.11, 7.157, 12.25], [6.892, 9.686, 4.447], [3.571, 4.451, 5.164], [5.93, 1.71, 4.178], [1.979, 9.059, 8.988], [1.371, 6.185, 7.499], [4.851, 13.186, 12.943], [11.898, 3.564, 7.93], [2.786, 3.296, 9.2], [2.833, 4.06, 1.791], [5.636, 0.637, 9.496], [9.327, 1.415, 3.022], [4.596, 10.956, 1.952], [1.586, 11.879, 3.564], [4.739, 10.738, 7.397], [8.389, 10.068, 8.29], [13.091, 10.412, 0.953], [9.579, 11.305, 2.129], [13.048, 12.981, 8.688], [13.344, 4.017, 12.754], [13.317, 8.559, 5.052], [6.262, 3.865, 7.705], [9.52, 3.619, 11.14], [2.124, 0.27, 10.922], [7.411, 1.509, 13.239], [3.4, 8.576, 4.853], [8.979, 6.083, 8.186], [1.409, 8.919, 1.322], [3.48, 10.295, 11.976], [7.968, 11.369, 0.424], [9.344, 0.336, 9.304], [9.596, 3.904, 5.377], [10.919, 6.453, 2.977], [13.31, 4.57, 4.606], [11.958, 8.536, 8.664], [0.924, 1.221, 1.355], [5.765, 7.879, 9.924]]}}, "structure_relaxed_by_dft": {"cubic_cell_side_angstrom": 13.452, "positions_angstrom": {"As": [[3.146, 5.585, 8.691], [4.853, 5.615, 6.818], [2.236, 3.078, 13.247], [2.564, 11.132, 8.754], [7.914, 7.64, 4.967], [11.844, 2.943, 5.616], [0.629, 13.173, 5.447], [1.423, 4.073, 6.117], [11.329, 9.05, 3.657], [9.367, 3.675, 7.75], [0.594, 11.363, 7.171], [7.653, 0.059, 3.543], [9.008, 3.332, 0.131], [2.404, 2.292, 3.162], [11.061, 8.896, 13.425], [10.859, 12.243, 8.169], [1.496, 9.071, 11.529], [8.897, 13.228, 12.719], [2.313, 6.71, 11.881], [4.567, 1.144, 2.71], [2.815, 12.313, 12.871], [5.999, 8.107, 12.424], [3.931, 12.521, 3.98], [6.942, 4.73, 0.358], [10.387, 12.96, 1.246], [10.51, 0.134, 6.118], [0.51, 6.168, 0.143], [8.561, 7.326, 2.527], [4.366, 1.464, 11.217]], "Sb": [[1.47, 7.463, 3.31], [5.955, 10.442, 9.689], [11.107, 6.781, 7.058], [5.296, 8.946, 2.651], [9.505, 8.771, 10.199], [4.397, 1.978, 7.442], [10.756, 1.179, 11.296]], "Se": [[4.095, 6.886, 0.03], [9.845, 8.801, 5.808], [8.417, 12.56, 5.658], [11.979, 12.28, 4.689], [7.88, 6.53, 12.633], [7.467, 5.222, 2.715], [10.95, 10.499, 11.609], [12.324, 7.175, 12.162], [6.82, 9.745, 4.569], [3.629, 4.489, 5.081], [6.225, 1.87, 4.344], [1.782, 8.881, 9.103], [1.292, 6.157, 7.266], [5.062, 13.131, 12.717], [11.808, 3.595, 7.975], [2.685, 3.231, 9.039], [2.994, 4.236, 1.827], [5.479, 0.507, 9.293], [9.645, 1.185, 2.853], [4.851, 11.435, 2.064], [1.6, 12.246, 3.438], [4.55, 10.596, 7.482], [8.248, 10.178, 8.423], [12.752, 10.143, 1.297], [9.24, 10.873, 1.874], [13.08, 13.167, 8.503], [0.028, 3.962, 12.745], [13.405, 8.896, 4.847], [6.166, 3.829, 7.74], [9.57, 3.479, 11.237], [2.136, 0.488, 11.133], [7.442, 1.512, 13.441], [3.496, 8.481, 4.526], [8.901, 6.025, 8.19], [1.423, 9.163, 1.212], [3.579, 10.238, 11.848], [7.528, 10.281, 0.378], [9.423, 0.442, 9.205], [9.608, 3.8, 5.323], [10.951, 6.814, 2.821], [13.225, 4.676, 4.473], [11.722, 8.47, 8.896], [1.547, 1.202, 1.176], [5.681, 7.842, 10.07]]}}, "run_times": ["a learned potential's quench at 0.5 K/ps in LAMMPS, 4 melts to a run, 4 runs (400 atoms): 5,616 to 9,274 s each on 4 vCPUs (AMD EPYC).", "a learned potential's quench of 6 small cells in LAMMPS (80 atoms): 416 s on 4 vCPUs (AMD EPYC).", "r²SCAN-D3 relaxation, 6 runs (80 atoms): 171 to 409 s each on 16 vCPUs (AMD EPYC, Intel Xeon).", "r²SCAN-D3 single point, 6 runs (80 atoms): 10 to 17 s each on 16 vCPUs (AMD EPYC, Intel Xeon).", "HSE06 single point, 6 runs (80 atoms): 27 to 51 s each on 16 vCPUs (AMD EPYC, Intel Xeon)."]}